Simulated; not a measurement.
{"formula": "Ca3WO6", "space_group": "R-3", "property": "electronic permittivity and Born charges", "method": {"name": "HSE06 perturbation theory, with the ions held, on the structure from r²SCAN", "program": "dft", "known_error": "In our tests of HSE06 on 19 crystals without moments, the electronic permittivity was typically 2% from the measured one, and at worst 35% too low."}, "notes": ["The indices and the reflectance, at normal incidence, hold well below the gap and above the vibrations, and the polarisability is by Clausius and Mossotti's relation. A single permittivity is a mean over directions, and the single index and the reflectance follow from the mean electronic permittivity. The principal indices are listed lowest first, and the birefringence is their spread.", "Tensors have x along a and y in the plane of a and b, and a Born tensor is that of the atom at its site's listed position, with a row for each direction of the field. An element's sites are numbered in the structure's order.", "The structure's stability wasn't tested in HSE06.", "The values leave out spin–orbit coupling.", "The remaining notes are on the crystal's structure and ground state.", "In a wide-gap oxide of Ti, V, Nb, Ta, Mo or W, the gap in r²SCAN is typically 0 to 15% below the measured edge of absorption, by our tests."], "structure": {"cell": {"a": 9.358, "c": 10.968}, "sites": [["Ca", "18f", 0.0415, 0.2697, 0.2057], ["W", "3a", 0, 0, 0], ["W", "3b", 0, 0, 0.5], ["O", "18f", 0.0261, 0.1773, 0.896], ["O", "18f", 0.0275, 0.1852, 0.4039]], "relaxed_in": "r²SCAN", "starting_structure": "a calculated one from the Alexandria database"}, "values": {"electronic_permittivity": 3.51, "refractive_index": 1.87, "principal_refractive_indices": [1.849, 1.885, 1.885], "birefringence": 0.036, "reflectance_below_the_gap": 0.092, "electronic_polarisability_Å3_per_formula_unit": 15.1, "electronic_permittivity_tensor": [[3.55, 0, 0], [0, 3.55, 0], [0, 0, 3.42]], "born_charges_e": [{"site": "Ca", "mean": 2.44, "tensor": [[2.26, -0.08, -0.11], [-0.03, 2.71, -0.1], [-0.36, 0.11, 2.36]]}, {"site": "W1", "mean": 6.93, "tensor": [[6.65, -0.01, 0], [0.01, 6.65, 0], [0, 0, 7.49]]}, {"site": "W2", "mean": 7.0, "tensor": [[7.55, 0.18, 0], [-0.18, 7.55, 0], [0, 0, 5.91]]}, {"site": "O1", "mean": -2.38, "tensor": [[-1.92, 0.51, -0.51], [0.5, -2.94, 1.09], [-0.44, 1.07, -2.28]]}, {"site": "O2", "mean": -2.39, "tensor": [[-1.74, 0.51, -0.39], [0.53, -3.1, 1.0], [-0.31, 1.01, -2.31]]}]}, "ground_state": {"method": "r²SCAN", "program": "dft", "energy_above_hull_meV_per_atom": 0, "magnetic_order": "none"}, "run_times": {"this_property": ["HSE06 single point (20 atoms, 3×3×3 k-mesh): 22 s on 16 vCPUs (AMD EPYC).", "HSE06 DFPT permittivity and Born charges with their ground state (20 atoms, 3×3×3 k-mesh): 3.8 min on 32 vCPUs (AMD EPYC).", "Together these used 2.1 vCPU-hours."]}}